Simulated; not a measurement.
{"formula": "Ba3Gd4O9", "space_group": "R3", "property": "relaxed structure and formation energy", "method": {"name": "r²SCAN", "program": "dft", "known_error": "On oxides and halides in our tests, it missed measured formation enthalpies by 0.07 eV per atom and volumes by 1% on average. Its competing phases and elements may have used any of our builds. Put on one zero, their energies agreed within 0.13 meV per atom in nine of ten, but about one magnetic run in fifty ended in another state."}, "notes": ["The hull is built from a list of measured and predicted phases of these elements, in the same method. Most of those were relaxed by a learned potential and then loosely by DFT, which in a few left the potential's cell as it was.", "A label such as Ba1 counts that element's sites, in the structure's order.", "The formation energy is relative to bcc Ba, ferromagnetic hcp Gd and O₂ molecules.", "Our list of phases has no other structure of this formula, so none was compared.", "The gap in r²SCAN is typically 20 to 30% too narrow, by our tests.", "r²SCAN can choose the wrong magnetic order, or give one to a crystal that really has none."], "caution": "Some of these results are doubtful; see the notes after them.", "structure": {"cell": {"a": 6.165, "c": 25.827}, "sites": [["Ba", "3a", 0, 0, 0], ["Ba", "3a", 0, 0, 0.1676], ["Ba", "3a", 0, 0, 0.5784], ["Gd", "3a", 0, 0, 0.3024], ["Gd", "3a", 0, 0, 0.4282], ["Gd", "3a", 0, 0, 0.7397], ["Gd", "3a", 0, 0, 0.8661], ["O", "9b", 0.0151, 0.4304, 0.0289], ["O", "9b", 0.0939, 0.759, 0.9174], ["O", "9b", 0.1023, 0.3449, 0.4747]], "relaxed_in": "r²SCAN", "before_relaxation": {"source": "a calculated one from the Open Quantum Materials Database", "space_group": "R3", "cell": {"a": 6.145, "c": 25.627}, "sites": [["Ba", "3a", 0, 0, 0], ["Ba", "3a", 0, 0, 0.1651], ["Ba", "3a", 0, 0, 0.5793], ["Gd", "3a", 0, 0, 0.3008], ["Gd", "3a", 0, 0, 0.4265], ["Gd", "3a", 0, 0, 0.739], ["Gd", "3a", 0, 0, 0.8652], ["O", "9b", 0.0148, 0.4322, 0.0273], ["O", "9b", 0.0953, 0.7606, 0.9161], ["O", "9b", 0.1051, 0.346, 0.473]]}}, "values": {"formation_energy_eV_per_atom": -3.356, "energy_above_hull_meV_per_atom": 33, "cohesive_energy_eV_per_atom": 6.34, "band_gap_eV": 3.5, "gap_is_direct": true, "least_direct_gap_eV": 3.5, "density_g_per_cm3": 6.94, "volume_Å3_per_atom": 17.71, "magnetic_order": "ferrimagnetic", "kind_of_order_is_decided_in_this_method": false, "net_moment_μB_per_formula_unit": 0.0, "dimensions_of_bonding": 3, "is_polar": true, "nearest_neighbours_Å": {"Gd–O": 2.23, "Ba–O": 2.63}, "neighbours": {"Ba1 and Ba2": "6 O at 2.71 to 2.82 Å [3 more O at 3.58 to 3.64 Å]", "Ba3": "12 O (3 at 2.63 and 9 at 3.28 to 3.58 Å) [distorted BaO₁₂ cuboctahedron]", "Gd1 and Gd4": "6 O at 2.26 to 2.35 Å [GdO₆ octahedron, angles 81 to 96°]", "Gd2 and Gd3": "6 O at 2.23 to 2.50 Å [GdO₆ trigonal prism]", "O1": "3 Gd (1 at 2.23, 1 at 2.35 and 1 at 2.45 Å) and 3 Ba (1 at 2.71, 1 at 3.58 and 1 at 3.64 Å)", "O2": "2 Gd at 2.26 and 2.27 Å (157° apart) and 3 Ba (1 at 2.63 and 2 at 2.82 Å)", "O3": "3 Gd (1 at 2.24, 1 at 2.32 and 1 at 2.50 Å) and 2 Ba at 2.74 and 3.28 Å"}, "shortest_distances_of_other_pairs_Å": {"Gd–Gd": 3.25, "Ba–Gd": 3.46}, "lowest_mixture_of_other_formulas": [{"formula": "BaGd2O4", "space_group": "Pnma", "share_of_atoms": 0.875, "formation_energy_eV_per_atom": -3.479, "structure_is_from": "the Materials Project"}, {"formula": "BaO", "space_group": "Fm-3m", "share_of_atoms": 0.125, "formation_energy_eV_per_atom": -2.759, "structure_is_from": "the Materials Project"}], "energy_above_that_mixture_meV_per_atom": 33}, "notes_on_the_results": {"notes": ["DFT reaches this structure both by itself and after a learned potential has taken the relaxation's first steps. Its relaxation looked for no distortion of lower symmetry, except any that an order of spins or orbitals brings. A separate calculation of its harmonic phonons, in the same method, gave an imaginary mode. That may mean that the crystal would distort at 0 K, but in a metal or a magnet it can also be only an error of that calculation. These values are for the structure as given.", "Through their 6 O, Ba1 and Ba2 each share faces with 3 Ba and 1 Gd, edges with 3 Gd, and corners with 3 Ba (Ba–O–Ba 161°) and 6 Gd. Through its 12 O, Ba3 shares faces with 6 Ba and 8 Gd, and corners with 6 Ba and 6 Gd. Through their 6 O, Gd1 and Gd4 each share faces with 4 Ba and 1 Gd, edges with 3 Ba, and corners with 6 Gd (Gd–O–Gd 154 to 157°). Through their 6 O, Gd2 and Gd3 each share faces with 1 Ba and 1 Gd, edges with 3 Gd, and corners with 9 Ba and 3 Gd (Gd–O–Gd 154 to 157°).", "The relaxed crystal is itself among the listed phases, one built by analogy.", "The magnetic order is undecided, since the lowest states are too close to rank with confidence. Its opposed Gd moments are equal, as in an antiferromagnet, and it counts as ferrimagnetic only because no symmetry relates their sites.", "The band gap is direct, at Γ. Both edges of the gap belong to the spin of the negative moments."]}, "run_times": {"relaxation_and_ground_state": ["The learned potential PET-OMat, first guess at the structure, which DFT may not use (16 atoms): 9 s on 4 vCPUs (AMD EPYC).", "r²SCAN single point, 18 runs (spin-polarised): from 15 s (16 atoms, 32 k-points, light settings) to 26 s (32 atoms, 16 k-points, light settings) on 4 vCPUs (AMD EPYC), summing to 6.4 min.", "r²SCAN single point, 18 runs (spin-polarised): from 13 s (32 atoms, 16 k-points, light settings) to 32 s (32 atoms, 98 k-points) on 16 vCPUs (AMD EPYC), summing to 5.0 min.", "r²SCAN relaxation, 4 runs (16 atoms, spin-polarised): from 11 s (25 k-points, 5 steps) to 30 s (196 k-points, 2 steps) on 16 vCPUs (AMD EPYC), summing to 82 s.", "r²SCAN single point with band energies, 2 runs (16 atoms, 196 k-points, spin-polarised): 27 s (bands at 25 k-points) and 34 s (bands at 51 k-points) on 16 vCPUs (AMD EPYC).", "Together these used 2.4 vCPU-hours."]}}